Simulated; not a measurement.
{"formula": "Sr2Ca2Pd15", "space_group": "R-3m", "property": "relaxed structure and formation energy", "method": {"name": "r²SCAN", "program": "dft", "known_error": "On alloys and other crystals with few anions or none in our tests, it missed measured formation enthalpies by 0.05 eV per atom and volumes by 1.5% on average. Its competing phases and elements may have used any of our builds. Put on one zero, their energies agreed within 0.13 meV per atom in nine of ten, but about one magnetic run in fifty ended in another state."}, "notes": ["A learned potential took the relaxation's first steps, and DFT finished it. No distortion of lower symmetry was looked for, except any that an order of spins or orbitals brings, so the crystal may be unstable against one.", "The hull is built from a list of measured and predicted phases of these elements, in the same method. Most of those were relaxed by a learned potential and then loosely by DFT, which in a few left the potential's cell as it was.", "In our tests the cohesive energies of 22 transition metals missed by 0.4 eV per atom on average, and a compound carries its elements' errors in proportion.", "The states at the Fermi level are averaged over about 0.1 eV.", "A label such as Pd1 counts that element's sites, in the structure's order.", "The formation energy is relative to fcc Sr (ferromagnetic in r²SCAN, unlike the real metal; the moments lower that metal by about 8 meV per Sr atom), fcc Ca and fcc Pd (ferromagnetic in r²SCAN, unlike the real metal; the moments lower that metal by about 10 meV per Pd atom).", "Our list of phases has no other structure of this formula, so none was compared."], "structure": {"cell": {"a": 9.306, "c": 13.779}, "sites": [["Sr", "6c", 0, 0, 0.3563], ["Ca", "6c", 0, 0, 0.1059], ["Pd", "9d", 0.5, 0, 0.5], ["Pd", "18f", 0.3036, 0, 0], ["Pd", "18h", 0.1644, 0.8356, 0.4885]], "relaxed_in": "r²SCAN", "before_relaxation": {"source": "a calculated one from the Alexandria database", "space_group": "R-3m", "cell": {"a": 9.396, "c": 13.904}, "sites": [["Sr", "6c", 0, 0, 0.3564], ["Ca", "6c", 0, 0, 0.1061], ["Pd", "9d", 0.5, 0, 0.5], ["Pd", "18f", 0.304, 0, 0], ["Pd", "18h", 0.1645, 0.8355, 0.4885]]}}, "values": {"formation_energy_eV_per_atom": -0.44, "energy_above_hull_meV_per_atom": 44, "cohesive_energy_eV_per_atom": 4.09, "band_gap_eV": 0.0, "states_at_fermi_level_per_eV_per_atom": 0.9, "unenhanced_sommerfeld_coefficient_mJ_per_K2_per_mol_of_atoms": 2.11, "density_g_per_cm3": 8.93, "volume_Å3_per_atom": 18.13, "magnetic_order": "none", "dimensions_of_bonding": 3, "is_polar": false, "nearest_neighbours_Å": {"Pd–Pd": 2.67, "Ca–Pd": 2.81, "Sr–Pd": 3.22}, "neighbours": {"Sr": "18 Pd at 3.22 to 3.75 Å, 1 Ca at 3.45 Å and 1 Sr at 3.96 Å", "Ca": "12 Pd (3 at 2.81, 3 at 2.90 and 6 at 3.18 Å), 1 Ca at 2.92 Å and 1 Sr at 3.45 Å", "Pd1": "8 Pd at 2.71 Å, 2 Ca at 2.81 Å and 2 Sr at 3.75 Å [icosahedron]", "Pd2": "8 Pd at 2.71 to 2.85 Å, 2 Ca at 3.18 Å and 2 Sr at 3.26 Å", "Pd3": "8 Pd at 2.67 to 2.85 Å, 1 Ca at 2.90 Å and 3 Sr (1 at 3.22, 1 at 3.41 and 1 at 3.66 Å) [distorted icosahedron]"}, "lowest_mixture_of_other_formulas": [{"formula": "SrCa2Pd9", "space_group": "R-3m", "share_of_atoms": 0.632, "formation_energy_eV_per_atom": -0.575, "structure_is_from": "OQMD"}, {"formula": "SrPd5", "space_group": "P6/mmm", "share_of_atoms": 0.316, "formation_energy_eV_per_atom": -0.382, "structure_is_from": "the Materials Project"}, {"formula": "Pd", "share_of_atoms": 0.053}], "energy_above_that_mixture_meV_per_atom": 44}, "notes_on_the_results": {"notes": ["No lower state came from starting with parallel or opposed spins."]}, "run_times": {"relaxation_and_ground_state": ["r²SCAN single point, 2 runs (19 atoms): 26 s (32 k-points, spin-polarised) and 28 s (108 k-points, light settings) on 4 vCPUs (Intel Xeon).", "r²SCAN single point, 9 runs (19 atoms): from 12 s to 66 s (both of those: 108 k-points, spin-polarised, light settings) on 16 vCPUs (Intel Xeon), summing to 3.7 min.", "r²SCAN relaxation (19 atoms, 112 k-points, 5 steps): 15 s on 16 vCPUs (Intel Xeon).", "r²SCAN single point with band energies (19 atoms, 175 k-points, bands at 92 k-points): 53 s on 16 vCPUs (Intel Xeon).", "Together these used 81 vCPU-minutes."]}}